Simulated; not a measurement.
{"formula": "Cs3K2AuAs2", "space_group": "R-3m", "property": "refractive index and optical absorption", "method": {"name": "r²SCAN+rVV10 by independent particles, moved to HSE06's gap, without excitons, local fields, phonons or spin–orbit coupling", "program": "dft", "known_error": "In our tests on 54 crystals with direct gaps over 1.2 eV, it missed the refractive index measured below the gap by 3% on average, while Abbe numbers were about a quarter too high, and absorption near the edge was often only half the measured."}, "notes": ["The onsets share the error of HSE06's gap. In our tests on 150 semiconductors to which it gave 1 to 4 eV, HSE06 missed the measured gap by 0.3 eV on average, and was up to about 1 eV too narrow in ionic ones.", "Coordinates of k are in the reciprocal axes of the conventional cell.", "The remaining notes are on the crystal's structure and ground state.", "The gap in r²SCAN+rVV10 is typically 20 to 30% too narrow, by our tests.", "With spin–orbit coupling a gap in r²SCAN+rVV10 is usually too narrow, so it needn't be nearer the real one than the gap without."], "caution": "Some of these results are doubtful; see the notes after them.", "structure": {"cell": {"a": 5.971, "c": 27.47}, "sites": [["Cs", "3a", 0, 0, 0], ["Cs", "6c", 0, 0, 0.1365], ["K", "6c", 0, 0, 0.2855], ["Au", "3b", 0, 0, 0.5], ["As", "6c", 0, 0, 0.4085]], "relaxed_in": "r²SCAN+rVV10", "starting_structure": "a guess, made by putting other elements into another crystal's structure, and relaxing or resizing it with learned potentials"}, "values": {"refractive_index_at_long_wavelengths": 2.53, "electronic_permittivity": 6.42, "refractive_index_at_589_nm": 3.15, "refractive_index_at_589_nm_by_polarisation": {"across c": 2.88, "along c": 3.63}, "birefringence_at_long_wavelengths": 0.387, "birefringence_at_589_nm": 0.748, "abbe_number": null, "onset_of_direct_absorption_at_1_per_μm_eV": 1.99, "onset_above_band_gap_eV": 0.27, "onset_of_direct_absorption_at_10_per_μm_eV": 2.46, "direct_absorption_at_589_nm_per_μm": 4.6, "efficiency_of_an_ideal_solar_cell_0.5_μm_thick_by_direct_absorption_percent": 19.0}, "ground_state": {"method": "r²SCAN+rVV10", "program": "dft", "energy_above_hull_meV_per_atom": 0, "magnetic_order": "none"}, "notes_on_the_results": {"notes": ["Every transition is moved up by 0.40 eV, which makes the least direct gap 1.99 eV, as in HSE06. The band gap in HSE06 is 1.72 eV, and without phonons nothing is absorbed between the two.", "The transition across r²SCAN+rVV10's least direct gap, at the zone-boundary point k = (0, 0, 1.5), is allowed: its Kane energy 2|p|²/m is 1.24 eV, as a mean over polarisations (0.56 across c and 2.6 along c). Several states lie at each end, and the Kane energy is summed over those at one end.", "The polarisations' onsets lie close together: their spread, from where one reaches 1 per μm to where all do, is 0.02 eV.", "Up to 9 eV, the mean ε₂, smoothed by 0.1 eV, has peaks of 8.9 at 3.7 eV and 5.9 at 5.6 eV.", "Light of 589 nm lies above the direct gap, so the index there is the real part of a complex one, which we haven't tested and which can change fast with the wavelength. The mean index rises by 0.6658 from 656 to 486 nm, for an Abbe number of 3.2, which doesn't count, since the crystal absorbs at or near those wavelengths.", "Sunlight (AM1.5G) offers 21.8 mA/cm² above the band gap of 1.72 eV, of which a film 500 nm thick on a mirror, with no reflection at its front, absorbs 14.6 by direct transitions. With only the radiative loss of a perfect absorber with that gap, a film's efficiency would be 19.0%.", "Spin–orbit coupling, which is left out, narrows the least direct gap by 0.23 eV, and may move the onsets by as much. The absorption at 589 nm could then be much stronger."]}, "run_times": {"this_property": ["HSE06 single point with band energies (8 atoms, 64 k-points, bands at 5 k-points): 30 s on 16 vCPUs (Intel Xeon).", "r²SCAN+rVV10 single point with independent-particle optics (8 atoms, 64 k-points, 96 bands, k·p interpolation between the k-points): 47 s on 4 vCPUs (Intel Xeon).", "r²SCAN+rVV10 single point with independent-particle optics (8 atoms, 64 k-points, 1 k-point for the optics, 17 empty bands): 31 s on 4 vCPUs (Intel Xeon).", "Together these used 13 vCPU-minutes."]}}